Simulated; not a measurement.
{"formula": "Hf2O(PO4)2", "space_group": "C2/m", "property": "band gap", "method": {"name": "HSE06, without phonons or spin–orbit coupling, but for the values that name the coupling", "program": "dft"}, "notes": ["HSE06's band edges were sought on its k-mesh, at points where the ground state's bands lie at or near their edges, and where its own levels pointed to a narrower gap. So a place that symmetry doesn't fix is usually taken from those bands, and is only rough.", "The change that spin–orbit coupling makes to the gap is from HSE06 made self-consistent with it.", "Coordinates of k are in the reciprocal axes of the conventional cell."], "values": {"band_gap_eV": 6.78, "gap_type": "indirect", "valence_top_at": "near k = (0.76, 0, −0.14)", "conduction_bottom_at": "near k = (1, 0.44, −0.5)", "least_direct_gap_eV": 6.96, "least_direct_gap_at": "near k = (1, 0.3, −0.5)", "band_gap_with_spin_orbit_eV": 6.76, "least_direct_gap_with_spin_orbit_eV": 6.95}, "structure": {"cell": {"a": 13.692, "b": 6.59, "c": 10.075, "beta": 131.69}, "sites": [["Hf", "4i", 0.0571, 0, 0.4028], ["Hf", "4i", 0.3158, 0, 0.8649], ["P", "4i", 0.1698, 0, 0.0427], ["P", "4i", 0.4075, 0, 0.6639], ["O", "4i", 0.0327, 0, 0.8566], ["O", "4i", 0.1142, 0, 0.6565], ["O", "4i", 0.2667, 0, 0.5963], ["O", "4i", 0.2732, 0, 0.025], ["O", "4i", 0.4847, 0, 0.8668], ["O", "8j", 0.0696, 0.3108, 0.3965], ["O", "8j", 0.1849, 0.1899, 0.1422]], "relaxed_in": "r²SCAN", "starting_structure": "a calculated one from the Materials Project"}, "ground_state": {"method": "r²SCAN", "program": "dft", "energy_above_hull_meV_per_atom": 0, "band_gap_eV": 5.58, "band_gap_with_spin_orbit_eV": 5.55, "magnetic_order": "none"}, "notes_on_the_results": {"on_the_method": {"known_error": "In our tests on 19 crystals other than halides to which it gave over 6 eV, HSE06 missed the measured gap, mostly an edge of absorption, by 0.65 eV on average, and was usually too narrow."}}, "run_times": {"this_property": ["HSE06 single point with band energies, 2 runs (26 atoms): 23 s (16 k-points, bands at 3 k-points) and 32 s (18 k-points, bands at 4 k-points) on 16 vCPUs (AMD EPYC).", "HSE06+SOC single point with band energies (26 atoms, 16 k-points, bands at 3 k-points): 2.6 min on 32 vCPUs (AMD EPYC).", "Together these used 97 vCPU-minutes."]}}